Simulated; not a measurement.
{"formula": "Rb3LiU3S8", "space_group": "R-3m", "property": "band gap", "method": {"name": "HSE06, without phonons or spin–orbit coupling", "program": "dft", "known_error": "We have no test on such magnets, and in our tests on four magnetic dioxides of actinides HSE06 missed the measured gap by 0.3 eV on average."}, "notes": ["The least direct gap is taken within one spin.", "HSE06's band edges were sought on its k-mesh, at points where the ground state's bands lie at or near their edges, and where its own levels pointed to a narrower gap. So a place that symmetry doesn't fix is usually taken from those bands, and is only rough.", "Spin–orbit coupling, which is left out, splits a partly filled f shell, and may change this gap markedly.", "Coordinates of k are in the reciprocal axes of the conventional cell.", "The remaining notes are on the crystal's structure and ground state.", "A partly filled 5f shell has several states in r²SCAN, and a calculation can end in one that is up to 0.1 eV per atom above the lowest, with another gap and another ranking of the magnetic orders.", "The ground state's moments on uranium are the spins alone, without the orbital moments that spin–orbit coupling brings. The real moments on uranium, and their order, may be quite different, or they may vanish.", "r²SCAN puts the filled 5f levels of uranium too high and the empty ones too low, so the real gap may be much wider than r²SCAN's.", "r²SCAN+rVV10 can choose the wrong magnetic order, or give one to a crystal that really has none."], "caution": "The crystal's structure or ground state is in some doubt; see the notes after the results.", "structure": {"cell": {"a": 8.057, "c": 22.827}, "sites": [["Rb", "9d", 0.5, 0, 0.5], ["Li", "3a", 0, 0, 0], ["U", "9e", 0.5, 0, 0], ["S", "6c", 0, 0, 0.268], ["S", "18h", 0.1604, 0.8396, 0.6045]], "relaxed_in": "r²SCAN+rVV10", "starting_structure": "a calculated one from the Alexandria database"}, "values": {"band_gap_eV": 2.36, "gap_type": "indirect, but nearly direct", "valence_top_at": "Γ", "conduction_bottom_at": "near k = (0.25, 0, 1)", "least_direct_gap_eV": 2.39, "least_direct_gap_at": "Γ", "band_gap_with_spin_orbit_eV": null}, "ground_state": {"method": "r²SCAN+rVV10", "program": "dft", "energy_above_hull_meV_per_atom": 36, "band_gap_eV": 0.51, "band_gap_with_spin_orbit_eV": 0.41, "magnetic_order": "ferromagnetic", "kind_of_order_is_decided_in_this_method": false}, "notes_on_the_results": {"notes": ["Both edges belong to the majority spin.", "HSE06 with spin–orbit coupling isn't set up here for magnets. The change that the coupling makes in r²SCAN+rVV10 would leave a gap of 2.26 eV, but what it does to this partly filled shell there needn't hold in HSE06.", "The remaining notes are on the crystal's structure and ground state.", "The magnetic order is undecided, since the lowest states are too close to rank with confidence."]}, "run_times": {"this_property": ["HSE06 single point with band energies, 2 runs (15 atoms, 16 k-points, bands at 4 k-points, spin-polarised): 5.8 to 8.1 min each on 16 vCPUs (Intel Xeon).", "PBEsol+U single point, 2 runs (15 atoms, 2×2×2 k-mesh, spin-polarised): 27 to 75 s each on 4 vCPUs (Intel Xeon).", "PBEsol+U search for the lowest filling of the orbitals (15 atoms, 2×2×2 k-mesh, spin-polarised, light settings): 7.3 min on 4 vCPUs (Intel Xeon).", "Together these used 4.3 vCPU-hours."]}}